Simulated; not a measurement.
{"formula": "HfNiSn", "space_group": "F-43m", "property": "relaxed structure and ground state", "method": {"name": "PBE", "program": "VASP 6.6.1", "in_general": "The crystal is relaxed with density functional theory in VASP, a plane-wave PAW code, using PBE, a GGA functional, with spin. DFT starts from a learned potential's guess (PET-MAD or PET-OMat) where that lies near the starting structure, and from the starting structure too where the guess goes far. A few collinear magnetic orders are tried wherever a moment survives, and the relaxation keeps the starting symmetry unless such an order lowers it. All this is at 0 K, for perfectly ordered crystals, without zero-point energy, spin–orbit coupling, a Hubbard U or long-range dispersion forces. VASP gives the energies, forces and stresses, and our own optimiser moves the atoms and the cell, with the stress corrected for the finite cutoff."}, "structure": {"cell": {"a": 6.117}, "sites": [["Hf", "4a", 0, 0, 0], ["Ni", "4c", 0.25, 0.25, 0.25], ["Sn", "4b", 0.5, 0.5, 0.5]], "relaxed_in": "PBE", "starting_structure": "a calculated one from the Materials Project", "before_relaxation": {"space_group": "F-43m", "cell": {"a": 6.069}, "sites": [["Hf", "4a", 0, 0, 0], ["Ni", "4c", 0.25, 0.25, 0.25], ["Sn", "4b", 0.5, 0.5, 0.5]]}}, "values": {"volume_Å3_per_atom": 19.07, "density_g_per_cm3": 10.33, "formation_energy_eV_per_atom": -0.626, "band_gap_eV": 0.39, "least_direct_gap_eV": 1.13, "magnetic_order": "none"}, "notes_on_the_results": {"notes": ["Relaxed HfNiSn: space group F-43m, 3 atoms in the primitive cell, 19.07 Å³ per atom, 10.33 g/cm³", "Neighbours: Hf has 4 Ni at 2.65 Å and 6 Sn at 3.06 Å. Ni has 4 Hf at 2.65 Å and 4 Sn at 2.65 Å. Sn has 4 Ni at 2.65 Å and 6 Hf at 3.06 Å.", "Formation energy: −0.626 eV per atom, from hcp Hf (space group P6_3/mmc), ferromagnetic fcc Ni (space group Fm-3m) and grey Sn (space group Fd-3m).", "Magnetism: no moments survive from a start with parallel spins.", "Band gap (PBE): 0.39 eV, indirect, from Γ to X. The least direct gap is 1.13 eV, at X."]}, "run_times": {"this_calculation": ["VASP, PBE single point, 3 runs (3 atoms): from 13 s (5×5×5 k-mesh, spin-polarised, light settings) to 19 s (7×7×7 k-mesh) on 16 vCPUs, summing to 49 s.", "The learned potential PET-OMat, finite-difference Hessian to precondition DFT's relaxation (3 atoms): 11 s on 4 vCPUs (AMD EPYC).", "VASP, PBE relaxation (3 atoms, 6×6×6 k-mesh, 2 steps): 28 s on 16 vCPUs (AMD EPYC).", "VASP, PBE single point with band energies (3 atoms, 7×7×7 k-mesh, bands at 90 k-points): 22 s on 16 vCPUs (AMD EPYC).", "Together these used 27 vCPU-minutes."]}}